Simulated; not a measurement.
{"material": "amorphous B₀.₇Si₀.₃O₁N₀.₄₃ on Si", "family": "amorphous insulators on silicon, germanium and other cubic channels", "design": {"channel": "Si", "host": "B", "guest": "Si", "share": 0.3, "nitrogen": 0.3}, "what": "band alignment of amorphous B₀.₇Si₀.₃O₁N₀.₄₃ and Si(001), as the mean of 10 stacks", "method": "A stack is periodic, with two abrupt interfaces on Si(001), and has no native oxide, interlayer, hydrogen or fixed charge. The insulator has just enough extra anions to take the electrons of the faces' cut bonds. The insulator was melted and quenched between the faces by the learned potential PET-MAD, with every mass set to 25 u, under restraints that keep the channel whole, its back bonds free of anions, the anions apart and the film unpolarised. Then r²SCAN relaxed it for up to about eight steps at one k-point, with the channel's inner planes held, and lined up the two sides by the potentials at their atoms. The insulator's edges are medians over 6 cells of the glass alone, which PET-MAD quenched and r²SCAN relaxed. They are from PBE0 with 1/ε∞ of exact exchange, in one snapshot of PET-MAD's zero-point and 300 K vibrations. The channel's edges are HSE06's at r²SCAN's lattice, with the valence edge raised as spin–orbit coupling raises r²SCAN's. The code is our DFT code, but for the channel's lattice and spin–orbit shift and the glass's ε∞, which are VASP's. The optical permittivity is from r²SCAN in VASP.", "check_against_measurements": {"summary": "This method failed its check, against internal photoemission from one group on 12 channels and photoemission from seven groups on silicon. Between channels, a change in the insulator's conduction edge over the channel's valence edge was 0.68 eV off (root mean square), where 0.5 was allowed and predicting no change gives 0.70. A change of insulator was 0.69 eV off for electrons, against 0.64, and 0.87 for holes, against 0.92. Without silica, both were about twice as far off as predicting no change. Against internal photoemission, the conduction edges of insulators other than silica lay 0.5 eV too low on silicon, on average, and 0.5 eV too high on germanium. Barriers for holes were 0.7 eV too high on average, and Al₂O₃'s and HfO₂'s on silicon 0.9 to 2.3 eV too high. Nine of the alloy channels weren't compared, SiGe among them. The channel's gap, which the barrier for electrons subtracts, is unchecked, as are the density, the permittivity and the bonds.", "properties": {}}, "caveats": ["The potential feels no long-range field, and it sets where the ions near the interface end up, and so the interface's dipole. Melting eight pairs again in r²SCAN moved their mean barriers by up to 0.7 eV, and the standard errors leave that out.", "A stack has a gap if r²SCAN gives it over 0.3 eV at its one k-point. The others are averaged in, and the mean is unsound if they are the majority.", "By our own rule, a cell is partly crystallised if its cations' strongest Bragg peak is over half a perfect crystal's. Glassy ones have 0.15 to 0.4 of it, and some lie between.", "The hybrid's gaps of these glasses can miss those of real films by about 2 eV either way. Silica's is 9.9 eV against a measured 8.9 (Afanas'ev and Stesmans, 2000)."], "percent_of_stacks_with_a_gap": 50.0, "channel_gap_ev": 1.117, "values": {"electron_barrier_ev": 3.268, "hole_barrier_ev": 3.485, "insulator_gap_ev": 7.87, "density_g_cm3": 1.883, "optical_permittivity": 2.34}, "standard_errors_of_sampling": {"electron_barrier_ev": 0.248, "hole_barrier_ev": 0.315, "insulator_gap_ev": 0.207, "density_g_cm3": 0.035, "optical_permittivity": 0.036}, "standard_deviation_between_stacks_ev": 0.766, "with_the_glass_edges_from": {"r2scan": {"electron_barrier_ev": 2.387, "hole_barrier_ev": 1.6}, "hse06": {"electron_barrier_ev": 2.624, "hole_barrier_ev": 2.289}, "dielectric_dependent_pbe0_at_rest": {"electron_barrier_ev": 3.57, "hole_barrier_ev": 3.759}}, "partly_crystallised_but_counted_with_the_rest": {"stacks": "0 of 10", "cells_of_the_glass": "0 of 6"}, "definitions": "The barrier for holes is the channel's valence edge less the insulator's, and that for electrons is the insulator's conduction edge less the channel's. By our own rule, the glass's valence edge passes over one filled level for every 20 anions, which in oxides usually puts it 0.2 to 0.7 eV under the highest, and with nitrogen can put it further. Its conduction edge passes over up to as many empty levels that are spread over fewer than ten atoms.", "run_times": ["r²SCAN and HSE06 on the channel's crystal in our DFT code (8 atoms): 26 s on 16 vCPUs (Intel Xeon).", "melt, quench and vibrations of the glass with PET-MAD, 6 runs (129 atoms): 1,791 to 3,150 s each on 4 vCPUs (AMD EPYC, Intel Xeon).", "r²SCAN relaxation of the glass in our DFT code, 6 runs (129 atoms): 196 to 467 s each on 16 vCPUs (AMD EPYC, Intel Xeon).", "levels of the glass in our DFT code, once with HSE06 and twice with dielectric-dependent PBE0, 6 runs (129 atoms): 219 to 425 s each on 16 vCPUs (AMD EPYC, Intel Xeon).", "melt and quench of the insulator on the channel with PET-MAD, 10 runs (248 atoms): 648 to 3,205 s each on 16 vCPUs (AMD EPYC, Intel Xeon).", "r²SCAN relaxation of the stack in our DFT code, 10 runs (248 atoms): 106 to 314 s each on 16 vCPUs (AMD EPYC, Intel Xeon)."]}